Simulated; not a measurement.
{"formula": "Ba2Au3InSb4", "space_group": "P-4m2", "property": "plasma frequency and Fermi velocity", "method": {"name": "r²SCAN+rVV10", "program": "The DFT code and BoltzTraP2 26.3.1", "known_error": "In our tests on 28 metals, its plasma frequencies missed the measured ones by 13% in the median and were mostly too high, most of all in the magnets Fe and FeSn, at 1.7 and 2.6 times the measured."}, "notes": ["BoltzTraP2 interpolated the bands from 495 irreducible k-points. The sums over the Fermi surface are at 300 K, without spin–orbit coupling. The plasma frequency is Drude's, unscreened. All electrons are taken to have one mean free path λ, which isn't calculated. Correlations that make electrons heavier are left out."], "structure": {"cell": {"a": 5.021, "c": 10.934}, "sites": [["Ba", "2g", 0, 0.5, 0.2529], ["Au", "1a", 0, 0, 0], ["Au", "2g", 0, 0.5, 0.6174], ["In", "1b", 0.5, 0.5, 0], ["Sb", "1c", 0.5, 0.5, 0.5], ["Sb", "1d", 0, 0, 0.5], ["Sb", "2g", 0, 0.5, 0.8663]], "relaxed_in": "r²SCAN+rVV10", "starting_structure": "a calculated one from the Alexandria database"}, "values": {"plasma_frequency_eV": 4.44, "rms_fermi_velocity_1e5_m_per_s": 8.57, "resistivity_times_mean_free_path_1e-16_ohm_m2": 23.1, "lowest_plasma_frequency_eV": 1.27, "highest_plasma_frequency_eV": 5.36, "resistivity_times_mean_free_path_along_best_axis_1e-16_ohm_m2": 16.2, "resistivity_times_mean_free_path_along_worst_axis_1e-16_ohm_m2": 161}, "ground_state": {"method": "r²SCAN+rVV10", "program": "dft", "energy_above_hull_meV_per_atom": 64, "magnetic_order": "none"}, "notes_on_the_results": {"notes": ["The plasma frequency is 5.36 eV in the ab plane and 1.27 along c, with a root mean square of 4.44. On their own k-mesh, these sums have 0.28 states per eV and atom at the Fermi level.", "The resistivity times λ is 16.2 × 10⁻¹⁶ Ω m² in the ab plane and 161 along c, with a harmonic mean of 23.1."]}, "run_times": {"this_property": ["r²SCAN+rVV10 single point with band energies, 7 runs (10 atoms, 192 k-points): from 13 s (bands at 40 k-points) to 57 s (bands at 320 k-points) on 16 vCPUs, summing to 4.1 min.", "BoltzTraP2, band interpolation and Boltzmann transport, 4 runs (10 atoms, 5 bands): from 5 s (195 irreducible k-points) to 8 s (84 irreducible k-points) on 4 vCPUs (Intel Xeon), summing to 25 s.", "Together these used 67 vCPU-minutes."]}}